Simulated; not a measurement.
{"formula": "Pt6CuSn", "space_group": "P4/mmm", "property": "relaxed structure and formation energy", "method": {"name": "r²SCAN", "program": "our DFT code", "known_error": "On alloys and other crystals with few anions or none in our tests, it missed measured formation enthalpies by 0.05 eV per atom and volumes by 1.5% on average. Its competing phases and elements may have used any of our builds. Put on one zero, their energies agreed within 0.13 meV per atom in nine of ten, but about one magnetic run in fifty ended in another state."}, "notes": ["A learned potential took the relaxation's first steps, and DFT finished it. No distortion of lower symmetry was looked for, except any that an order of spins or orbitals brings, so the crystal may be unstable against one.", "The values with spin–orbit coupling rest on a further run, with no atom moved. All the others leave it out. In our tests on six compounds, our DFT code and VASP differed by 0.01 eV per atom on average in the coupling's effect on the formation energy.", "The hull is built from a list of measured and predicted phases of these elements, in the same method. Most of those were relaxed by a learned potential and then loosely by DFT, which in a few left the potential's cell as it was.", "In our tests the cohesive energies of 22 transition metals missed by 0.4 eV per atom on average, and a compound carries its elements' errors in proportion.", "The states at the Fermi level are averaged over about 0.1 eV.", "A label such as Pt1 counts that element's sites, in the structure's order.", "The formation energy is relative to fcc Pt, fcc Cu and grey Sn.", "Our list of phases has no other structure of this formula, so none was compared.", "r²SCAN puts grey tin, the reference for Sn, about 0.1 eV per atom too far below white tin, the metal (against the real difference in Mehl et al., arXiv:2010.07168). So a metal's formation energy can be about 0.1 eV too high for each Sn atom, as our fit to measured intermetallics also finds, with a wide scatter. That changes its energy above the hull only where elemental Sn is a competing phase."], "values": {"formation_energy_eV_per_atom": -0.23, "energy_above_hull_meV_per_atom": 37, "cohesive_energy_eV_per_atom": 5.39, "band_gap_eV": 0.0, "states_at_fermi_level_per_eV_per_atom": 0.98, "unenhanced_sommerfeld_coefficient_mJ_per_K2_per_mol_of_atoms": 2.31, "density_g_per_cm3": 18.28, "volume_Å3_per_atom": 15.36, "magnetic_order": "none", "formation_energy_with_spin_orbit_eV_per_atom": -0.205, "band_gap_with_spin_orbit_eV": 0.0, "states_at_fermi_level_with_spin_orbit_per_eV_per_atom": 1.0, "dimensions_of_bonding": 3, "is_polar": false, "nearest_neighbours_Å": {"Pt–Cu": 2.73, "Pt–Pt": 2.73, "Pt–Sn": 2.79}, "neighbours": {"Pt1": "8 Pt at 2.73 Å and 4 Cu at 2.79 Å [cuboctahedron]", "Pt2": "4 Sn at 2.79 Å and 8 Pt at 2.85 Å [cuboctahedron]", "Pt3": "8 Pt (2 at 2.73, 4 at 2.79 and 2 at 2.85 Å), 2 Cu at 2.73 Å and 2 Sn at 2.85 Å [cuboctahedron]", "Cu": "12 Pt (8 at 2.73 and 4 at 2.79 Å) [cuboctahedron]", "Sn": "12 Pt (4 at 2.79 and 8 at 2.85 Å) [cuboctahedron]"}, "shortest_distances_of_other_pairs_Å": {"Cu–Sn": 3.94, "Cu–Cu": 3.95, "Sn–Sn": 3.95}, "lowest_mixture_of_other_formulas": [{"formula": "Pt3Cu", "space_group": "Cmmm", "share_of_atoms": 0.5, "formation_energy_eV_per_atom": -0.141, "structure_is_from": "Alexandria"}, {"formula": "Pt3Sn", "space_group": "Pm-3m", "share_of_atoms": 0.5, "formation_energy_eV_per_atom": -0.393, "structure_is_from": "the Materials Project"}], "energy_above_that_mixture_meV_per_atom": 37}, "structure": {"cell": {"a": 3.952, "c": 7.872}, "sites": [["Pt", "1a", 0, 0, 0], ["Pt", "1b", 0, 0, 0.5], ["Pt", "4i", 0, 0.5, 0.2396], ["Cu", "1c", 0.5, 0.5, 0], ["Sn", "1d", 0.5, 0.5, 0.5]], "relaxed_in": "r²SCAN", "before_relaxation": {"source": "a calculated one from the Alexandria database", "space_group": "P4/mmm", "cell": {"a": 3.988, "c": 7.955}, "sites": [["Pt", "1a", 0, 0, 0], ["Pt", "1b", 0, 0, 0.5], ["Pt", "4i", 0, 0.5, 0.2394], ["Cu", "1c", 0.5, 0.5, 0], ["Sn", "1d", 0.5, 0.5, 0.5]]}}, "notes_on_the_results": {"notes": ["The relaxed crystal is itself among the listed phases, one from Alexandria.", "No lower state came from starting with parallel or opposed spins."]}, "run_times": {"relaxation_and_ground_state": ["The learned potential PET-MAD, first guess at the structure, which DFT may not use (8 atoms): 20 s on 4 vCPUs (AMD EPYC).", "Our DFT code, r²SCAN single point, 17 runs: from 10 s (8 atoms, 294 k-points, spin-polarised, light settings) to 82 s (16 atoms, 196 k-points, spin-polarised, light settings) on 4 vCPUs (Intel Xeon), summing to 8.6 min.", "Our DFT code, r²SCAN relaxation (8 atoms, 294 k-points, 4 steps): 13 s on 4 vCPUs (Intel Xeon).", "Our DFT code, r²SCAN relaxation (8 atoms, 810 k-points, 5 steps): 21 s on 16 vCPUs (Intel Xeon).", "Our DFT code, r²SCAN single point with band energies (8 atoms, 384 k-points, bands at 186 k-points): 15 s on 4 vCPUs (Intel Xeon).", "Our DFT code, r²SCAN single point with density of states (8 atoms, 144 k-points, 1,152-point k-mesh for the density of states): 17 s on 4 vCPUs (Intel Xeon).", "Our DFT code, r²SCAN+SOC single point with density of states (8 atoms, 144 k-points, 1,152-point k-mesh for the density of states): 19 s on 16 vCPUs (Intel Xeon).", "Together these used 49 vCPU-minutes."]}}